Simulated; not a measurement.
{"formula": "CuNiPdO4", "space_group": "Imma", "property": "magnetic ground state among collinear orders", "method": {"name": "r²SCAN+U (U = 2.4 eV on Ni)", "program": "dft", "known_error": "On oxides and halides with a U in our tests, it told rightly whether a magnet has a net moment or is an antiferromagnet in 158 of 184, missed measured ordered moments by 0.3 μB on average, and gave an order to 10 of 11 that really have none. Its competing phases and elements may have used any of our builds. Put on one zero, their energies agreed within 0.13 meV per atom in nine of ten, but about one magnetic run in fifty ended in another state."}, "notes": ["The moments are spins alone, and a site's is that within a sphere whose radius is about 0.4 of its atom's shortest bond.", "A label such as O1 counts that element's sites, in the structure's order.", "The polarisation is averaged over about 0.1 eV.", "r²SCAN binds monovalent Cu in oxides too weakly against divalent Cu and the metal, by about 0.1 eV for each Cu atom in our test against measurement. So it makes Cu₂O unstable against CuO and Cu, though the real one is stable."], "caution": "Some of these results are doubtful; see the notes after them.", "structure": {"cell": {"a": 5.814, "b": 5.922, "c": 8.608}, "sites": [["Cu", "4e", 0, 0.25, 0.6408], ["Ni", "4c", 0.25, 0.25, 0.25], ["Pd", "4a", 0, 0, 0], ["O", "8h", 0, 0.0194, 0.2333], ["O", "8i", 0.2355, 0.25, 0.0086]], "relaxed_in": "r²SCAN+U (U = 2.4 eV on Ni)", "starting_structure": "a calculated one from the Alexandria database"}, "values": {"magnetic_order": "ferrimagnetic", "kind_of_order_is_decided_in_this_method": true, "net_moment_μB_per_formula_unit": 1.0, "magnetisation_T": 0.16, "site_moments_μB": {"Cu": -0.44, "Ni": 1.51, "O1": -0.08}, "spin_polarisation_at_fermi_level_percent": 100, "whole_band_gap_of_the_insulating_spin_eV": 1.1, "list_of_orders": [{"order": "parallel spins on Ni with Cu opposed", "energy_meV_per_magnetic_atom": 0}, {"order": "spins opposed in none of the Ni–Ni pairs at 2.91 Å, all at 5.22 Å and none at 5.92 Å", "energy_meV_per_magnetic_atom": 17.2}, {"order": "spins opposed in half of the Ni–Ni pairs at 2.91 Å, half at 5.22 Å and none at 5.92 Å", "energy_meV_per_magnetic_atom": 53}, {"order": "spins opposed in all of the Ni–Ni pairs at 2.91 Å, all at 5.22 Å and none at 5.92 Å", "energy_meV_per_magnetic_atom": 65}]}, "ground_state": {"method": "r²SCAN+U", "program": "dft", "energy_above_hull_meV_per_atom": 18}, "notes_on_the_results": {"notes": ["By their coarse meshes of k-points, the list's energies can be several meV off.", "In a separate calculation of its elastic constants at 0 K, a strain lowered the structure's energy, so it came out mechanically unstable. These values are for it undistorted.", "This is the lowest state found from 15 collinear starts. The list's distances and energies, per Ni, are from rougher runs with fewer k-points, on the structure relaxed from parallel spins. With the two compared states relaxed and with the full k-points, the best other state whose large spins aren't parallel lies 14.7 meV per Ni higher. The list leaves out further states, from +86 up.", "The electrons with a U may settle in several states, and this is the lowest that a search found in this cell.", "It is a half-metal, with its gap in the minority spin.", "The crystal comes out as a metal with its U, which suits insulators: a U favours moments, and an order of charges or orbitals that would open a gap can be missed."]}}